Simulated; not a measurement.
{"formula": "BaMg2As2", "space_group": "P-3m1", "property": "lattice thermal conductivity", "of": {"temperature_K": 600}, "method": {"name": "the phonons' Boltzmann equation with three-phonon, four-phonon and isotope scattering, and wave-like tunnelling between branches, on forces from r²SCAN+rVV10", "program": "The DFT code, phono3py 4.13 and FourPhonon 1.3, with our own scripts for the force constants", "known_error": "In our test of r²SCAN near 300 K on 44 crystals that are bonded in three dimensions, it lay typically 13% above single crystals' measured values and 50% above polycrystals', and one in ten was off by a factor of 2."}, "notes": ["The crystal is taken as perfectly ordered, and any mixing of its elements on one kind of site, as in a solid solution, would usually lower the conductivity, and greatly if their masses differ widely.", "The conductivity is a mean over directions, for the perfect lattice as it is at 0 K, whether or not that survives to this temperature.", "The force constants were fitted to the forces in 114 randomly displaced supercells, with Born charges found by perturbation theory with r²SCAN.", "The strongest bonds set the cubic forces' share, which says little of a loosely held atom.", "The carriers' medians are weighted by the heat that each mode carries, and that of the free path needn't be the product of the other two. These medians follow whichever modes still carry the heat, so more scattering can raise them.", "Branches are counted from the lowest at each wavevector.", "The phonons' mesh has 2,601 wavevectors, and a listed mode's share of the heat is that of all its equivalent wavevectors together. The modes nearest Γ also stand for the longer waves that the mesh misses, so their shares, and those of the lowest frequencies, depend on the mesh.", "Tunnelling between branches is in the conductivity, and is left out of the shares of the heat and of the medians. Tunnelling isn't calculated again for any figure in grains, with one isotope or without four-phonon scattering.", "The grains' walls are taken to scatter every phonon.", "Wavevectors q are in the reciprocal axes of the conventional cell.", "The remaining notes are on the crystal's structure and ground state.", "The gap in r²SCAN+rVV10 is typically 20 to 30% too narrow, by our tests."], "structure": {"cell": {"a": 4.47, "c": 7.723}, "sites": [["Ba", "1a", 0, 0, 0], ["Mg", "2d", "1/3", "2/3", 0.3772], ["As", "2d", "1/3", "2/3", 0.7265]], "relaxed_in": "r²SCAN+rVV10", "starting_structure": "a calculated one from the Materials Project"}, "values": {"conductivity_W_per_m_K": 3.1, "conductivity_by_axis_W_per_m_K": {"a": 3.4, "b": 3.4, "c": 2.7}, "isotopically_pure_conductivity_W_per_m_K": 3.2, "conductivity_in_100_nm_grains_W_per_m_K": 2.3, "lattice_thermal_diffusivity_mm2_per_s": 2.1, "isochoric_heat_capacity_MJ_per_m3_K": 1.52, "heat_carriers": {"median_free_path_nm": 20, "median_speed_km_per_s": 2.4, "median_lifetime_ps": 7.4, "percent_of_heat_capacity_that_carries_half_the_heat": 1.7}, "frequency_below_which_heat_is_carried_cm-1": {"50%": 57, "90%": 128}, "percent_of_heat_by_frequency_cm-1": {"0 to 20": 10, "20 to 40": 25, "40 to 60": 16, "60 to 80": 17, "80 to 100": 9, "100 to 120": 10, "120 to 140": 7, "140 to 160": 2, "over 160": 4}, "percent_of_heat_by_branch": {"1": 31, "2": 18, "3": 23, "4": 7, "5": 6, "6": 4, "7 to 15": 11}, "modes_that_carry_the_most_heat": [{"branch": 3, "at": "q = (1/17, 0, 0)", "equivalent_wavevectors": 6, "frequency_cm-1": 24, "speed_km_per_s": 4.8, "lifetime_ps": 38, "percent_of_heat": 3.8}, {"branch": 2, "at": "q = (1/17, 0, 1/9)", "equivalent_wavevectors": 6, "frequency_cm-1": 20, "speed_km_per_s": 2.8, "lifetime_ps": 95, "percent_of_heat": 2.8}, {"branch": 1, "at": "q = (1/17, 0, 0)", "equivalent_wavevectors": 6, "frequency_cm-1": 14, "speed_km_per_s": 2.9, "lifetime_ps": 75, "percent_of_heat": 2.6}, {"branch": 1, "at": "q = (1/17, 0, 1/9)", "equivalent_wavevectors": 6, "frequency_cm-1": 19, "speed_km_per_s": 2.6, "lifetime_ps": 94, "percent_of_heat": 2.4}, {"branch": 1, "at": "q = (0, 1/17, 1/9)", "equivalent_wavevectors": 6, "frequency_cm-1": 20, "speed_km_per_s": 2.9, "lifetime_ps": 75, "percent_of_heat": 2.3}, {"branch": 3, "at": "q = (0, 0, 1/9)", "equivalent_wavevectors": 2, "frequency_cm-1": 23, "speed_km_per_s": 4.7, "lifetime_ps": 59, "percent_of_heat": 2.0}, {"branch": 3, "at": "q = (0, 1/17, 1/9)", "equivalent_wavevectors": 6, "frequency_cm-1": 33, "speed_km_per_s": 4.6, "lifetime_ps": 24, "percent_of_heat": 1.9}, {"branch": 1, "at": "q = (1/17, 1/17, 0)", "equivalent_wavevectors": 6, "frequency_cm-1": 23, "speed_km_per_s": 2.5, "lifetime_ps": 80, "percent_of_heat": 1.7}], "heat_capacity_weighted_anharmonic_linewidth_percent_of_frequency": 2.3, "cubic_forces_at_classical_thermal_displacements_percent_of_harmonic": 26, "four_phonon_percent_of_heat_carrying_phonons_scattering": 12, "tunnelling_percent_of_conductivity": 3}, "ground_state": {"method": "r²SCAN+rVV10", "program": "dft", "energy_above_hull_meV_per_atom": 0, "magnetic_order": "none"}, "notes_on_the_results": {"notes": ["The conductivity would be 17% higher without four-phonon scattering, and 3% lower in the relaxation-time approximation.", "Our own correction for the longest sound waves, which phono3py's mesh samples poorly, gives 9% of the conductivity.", "A separate calculation of its harmonic spectrum, by frozen waves, found no imaginary mode at its own wavevectors."]}, "run_times": {"this_property": ["Drawing of randomly displaced supercells: 1 s on 4 vCPUs (AMD EPYC).", "r²SCAN+rVV10 single point, 74 runs: from 11 s (25 atoms, 12 k-points) to 50 s (30 atoms, 2×2×2 k-mesh) on 16 vCPUs, summing to 24 min.", "r²SCAN+rVV10 single point, 44 runs: from 28 s (20 atoms, 12 k-points) to 48 s (25 atoms, 8 k-points) on 4 vCPUs (AMD EPYC), summing to 26 min.", "r²SCAN DFPT permittivity and Born charges with their ground state (5 atoms, 144 k-points, 600-point k-mesh for the field's response in a reduced basis): 1.9 min on 4 vCPUs (AMD EPYC).", "phono3py and FourPhonon, phonon Boltzmann transport with three-phonon scattering and randomly sampled four-phonon processes, after a fit of force constants to given forces (5 atoms, 2,601 three-phonon q-points): 5.0 min on 16 vCPUs (AMD EPYC).", "Together these used 9.7 vCPU-hours."]}}